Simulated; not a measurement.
{"property": "migration barrier, by several methods", "host": "ZnS", "host_structure": "zinc-blende", "defect": "interstitial Sb", "charge": 1, "unpaired_electrons": 0, "definition": "The highest point of the lowest path that was found on which the guest can travel without end in at least one direction, counted from the defect's lowest form (a form is a relaxed local minimum), at a fixed charge and spin. As for diffusion in equilibrium, the path needn't pass through that form, though a guest that starts there has to get out of it first. The guest may take a host atom's site while that atom stays beside it (within 3.3 Å for the lowest form, unless the path has a lower one, and about 4.7 Å on the way, or 0.3 Å more in the larger cell). It leaves out the energy to form the defect, and any trapping at others. That path is r²SCAN's, for travel in all three dimensions. A rough first look in r²SCAN tried the charges +3, +1, 0 and −1. This one was taken as the lowest of those over part of the gap. It needn't be the stable one at a given Fermi level.", "in_every_method": "The structures are r²SCAN's, in fixed supercells on the host's r²SCAN lattice, and the other methods' values are at those. A method shares the doubts of those that it builds on. There is no zero-point, thermal or spin–orbit term, and the two functionals have no added dispersion term. The values are for supercells with no spin polarisation, and a state with opposite moments on two parts of the defect can be lower. A charged cell has a uniform background, and no correction, which would nearly cancel in a barrier.", "check_against_measurements": "Only the two functionals were set against measurements of anything like this defect. The search can miss a lower form or path, which no later method would mend, and a measured barrier can include trapping or be along a harder direction.", "methods": [{"method": "r²SCAN", "program": "dft", "how": "Plane-wave PAW DFT, on the host's r²SCAN lattice, with the supercell fixed and all atoms free. Forms were relaxed from many starts and joined by climbing-image elastic bands, in r²SCAN at 420 eV, in 64 sites with 2×2×2 k-points. The search then went on from its low forms and hops in 216 sites with one mean-value k-point. In all it took 116 relaxations and 85 bands in r²SCAN. r²SCAN's barrier is from single points on the deciding structures, at 520 eV with 2×2×2 k-points. Those runs were made earlier, and aren't among the times below.", "known_error": "It missed 10 loosely measured barriers of interstitials, most in nitrides, by 0.43 eV on average (at worst 1.15 too low).", "barrier_eV": 0.83}, {"method": "HSE06", "program": "dft", "how": "r²SCAN's value, plus the change from r²SCAN to HSE06 in self-consistent single points, in 64 sites at 520 eV with 2×2×2 k-points.", "known_error": "With its own structures it did about as well as r²SCAN on those.", "barrier_eV": 0.83}, {"method": "RPA+ on r²SCAN's orbitals", "program": "dft", "how": "r²SCAN's value, plus the change from r²SCAN to exact exchange with random-phase correlation and a local short-range correction, evaluated once on r²SCAN's orbitals. That is for the whole cell of 64 sites at 500 eV, without the cores' correlation, at the one k-point (½, ½, 0).", "known_error": "It wasn't checked on this sort of defect, and was no nearer than r²SCAN to other guests' measured barriers. Another k-point moved its change by up to 0.24 eV in a test with a small gap, and by 0.03 or less in four others.", "barrier_eV": 0.83, "each_run_with_its_scf": ["20.4 minutes on 32 vCPUs, with 19 GiB", "19.9 minutes on 32 vCPUs, with 19 GiB"]}, {"method": "RPA+ on HSE06's orbitals", "program": "dft", "how": "HSE06's value, plus the change from HSE06 to exact exchange with random-phase correlation and a local short-range correction, evaluated once on HSE06's orbitals. That is for the whole cell of 64 sites at 500 eV, without the cores' correlation, at the one k-point (½, ½, 0).", "known_error": "It wasn't checked on this sort of defect, and was no nearer than r²SCAN to other guests' measured barriers. Other k-points moved its change by up to 0.05 eV in five hops in Si and Ge.", "barrier_eV": 0.83, "each_run_with_its_scf": ["15.8 minutes on 32 vCPUs, with 25 GiB", "25.6 minutes on 32 vCPUs, with 25 GiB"]}, {"method": "CCSD(T) embedded in RPA+", "program": "dft", "how": "The value in RPA+ on HSE06's orbitals, plus the change when coupled cluster with singles, doubles and perturbative triples replaces it for 48 electrons on and around 1 Sb, 1 Zn and 3 S, in the same cell and at the same k-point. It keeps about 8 to 11 virtual natural orbitals for each occupied one, with an MP2 correction for more. The rest of the crystal stays in RPA+.", "known_error": "It wasn't checked on this sort of defect, and was no nearer than r²SCAN to other guests' measured barriers. A larger region or more virtual orbitals moved it by up to 0.03 eV in five simple closed-shell hops.", "barrier_eV": 0.77, "each_run_with_its_scf_and_rpa": ["38.3 minutes on 32 vCPUs, with 38 GiB", "33.1 minutes on 32 vCPUs, with 38 GiB"]}], "warnings_in_those_runs": {"correlation_precision": "With these settings, the correlated method runs partly below double precision."}, "structures": {"about": "r²SCAN's places in the smaller cell, in Å, of the atoms near the change, at the minimum and then at the saddle, where like atoms are paired by nearness. The saddle needn't lie beside the minimum, so the arrows needn't show a single hop, and an atom's periodic image may be nearer to the guest than the place that is shown. A star marks CCSD(T)'s region.", "unit_cell_ang": [[5.389, 0.0, 0.0], [0.0, 5.389, 0.0], [0.0, 0.0, 5.389]], "supercell_ang": [[0.0, -10.778, 0.0], [-10.778, 0.0, 0.0], [0.0, 0.0, -10.778]], "atoms": ["Sb* 0.00 0.00 0.00 → -0.86 1.00 0.86", "Zn* -1.38 -1.37 1.37 → -0.89 -1.47 0.89", "S* -2.28 0.91 -0.91 → -2.40 0.92 -1.14", "S* 0.91 0.91 2.28 → 1.14 0.92 2.40", "S* 0.91 -2.28 -0.91 → 0.64 -2.12 -0.64", "S -2.05 3.35 2.05 → -2.10 3.36 2.10", "Zn -0.73 2.06 3.45 → -0.62 2.11 3.58", "Zn -3.45 2.06 0.73 → -3.58 2.11 0.63", "Zn -0.67 2.15 -2.14 → -0.66 2.15 -2.17", "Zn 2.15 -0.67 -2.14 → 1.97 -0.66 -1.96", "Zn 2.15 2.14 0.68 → 2.17 2.15 0.67", "S 0.66 3.38 -0.66 → 0.71 3.40 -0.70"]}, "run_times": ["r²SCAN single point, in the DFT code, 2 runs (65 atoms): 11 s each on 16 vCPUs (AMD EPYC).", "HSE06 single point, in the DFT code, 2 runs (65 atoms): 80 to 103 s each on 16 vCPUs (AMD EPYC).", "RPA+ single point on r²SCAN's orbitals, in the DFT code, 2 runs (65 atoms): 1,192 to 1,222 s each on 32 vCPUs (Intel Xeon).", "RPA+ single point on HSE06's orbitals, in the DFT code, 2 runs (65 atoms): 946 to 1,535 s each on 32 vCPUs (AMD EPYC, Intel Xeon).", "CCSD(T) within RPA+ single point on HSE06's orbitals, in the DFT code, 2 runs (65 atoms): 1,988 to 2,299 s each on 32 vCPUs (AMD EPYC)."]}